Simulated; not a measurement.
{"formula": "Sr", "space_group": "Fm-3m", "property": "the elastic constants, and the bulk, shear and Young's moduli, in a hybrid", "method": {"name": "small strains in a hybrid, starting from the crystal as relaxed in PBE0", "program": "dft", "run_in": "PBE0", "in_general": "The crystal is strained slightly along each independent direction, in the hybrid that relaxed it and its own magnetic order. Each cell's atoms are relaxed on a coarse k-mesh, and r²SCAN's change of stress on a fine one corrects for that, except in a magnetic or correlated insulator, or where a strain nearly closes r²SCAN's gap. The moduli are Hill's means at 0 K. The DFT code relaxes the crystal and each strained cell's atoms, and gives the stresses. Our own scripts combine them and fit the constants.", "caveats": ["Those differ slightly, which adds to the error of any difference between the runs, and can by itself fail a check."]}, "caution": "Some of these results are doubtful; see the notes after them.", "structure": {"cell": {"a": 6.063}, "sites": [["Sr", "4a", 0, 0, 0]], "relaxed_in": "PBE0", "starting_structure": "a measured one from the Crystallography Open Database"}, "values": {"bulk_modulus_in_GPa": 11, "shear_modulus_in_GPa": null, "Young's_modulus_in_GPa": null}, "notes_on_the_results": {"notes": ["There are no reliable elastic constants in PBE0. The stiffness against some strain depends too strongly on the k-mesh. With 1,000 k-points on the coarse mesh in place of 729, the bulk and shear moduli are 11.7 and 4.1 GPa, and single strains' stiffnesses move by up to 77%.", "A linear fit to the stresses all the same gives, in GPa, C₁₁ = 13.9, C₁₂ = 10.1, C₄₄ = 3.0 (atoms relaxed under strains of about 2%). Hill's mean of those gives a bulk modulus of 11.4 GPa and a shear modulus of 2.5 GPa. These numbers may be far off, and don't count as results.", "Of them, the bulk modulus does hold on both meshes."], "on_the_method": {"caveats": ["There are no reliable elastic constants in PBE0. The stiffness against some strain depends too strongly on the k-mesh. With 1,000 k-points on the coarse mesh in place of 729, the bulk and shear moduli are 11.7 and 4.1 GPa, and single strains' stiffnesses move by up to 77%."]}}, "run_times": {"this_calculation": ["r²SCAN relaxation in a fixed cell for the elastic constants (1 atom, 19×19×19 k-mesh, 1 step): 6 s on 4 vCPUs (Intel Xeon).", "r²SCAN relaxation in a fixed cell for the elastic constants, 2 runs (1 atom, 19×19×19 k-mesh, 1 step): 6 to 9 s each on 16 vCPUs (AMD EPYC).", "PBE0 relaxation in a fixed cell for the elastic constants, 2 runs (1 atom, 9×9×9 k-mesh, 1 step): 20 to 22 s each on 16 vCPUs (AMD EPYC).", "r²SCAN single point for the elastic constants, 4 runs (1 atom): from 6 s (9×9×9 k-mesh) to 9 s (10×10×10 k-mesh) on 4 vCPUs, summing to 31 s.", "r²SCAN single point for the elastic constants, 2 runs (1 atom, 19×19×19 k-mesh): 13 to 17 s each on 4 vCPUs.", "PBE0 single point for the elastic constants, 2 runs (1 atom, 10×10×10 k-mesh): 16 to 19 s each on 16 vCPUs (AMD EPYC).", "Together these used 29 vCPU-minutes."]}}